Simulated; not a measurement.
{"formula": "YBi(AsO4)2", "space_group": "I-4m2", "property": "refractive index and optical absorption", "method": {"name": "r²SCAN by independent particles, moved to HSE06's gap, without excitons, local fields, phonons or spin–orbit coupling", "program": "dft", "known_error": "In our tests on 54 crystals with direct gaps over 1.2 eV, it missed the refractive index measured below the gap by 3% on average, while Abbe numbers were about a quarter too high, and absorption near the edge was often only half the measured."}, "notes": ["If p, d or f levels of Bi form a band edge, spin–orbit coupling mixes them, which can shrink the spread between polarisations.", "The onsets share the error of HSE06's gap. In our tests on 56 compounds of Tl, Pb or Bi, HSE06 without spin–orbit coupling missed the measured gap by 0.5 eV on average, and was usually too wide.", "Coordinates of k are in the reciprocal axes of the conventional cell.", "The remaining notes are on the crystal's structure and ground state.", "With spin–orbit coupling a gap in r²SCAN is usually too narrow, so it needn't be nearer the real one than the gap without."], "caution": "Some of these results are doubtful; see the notes after them.", "structure": {"cell": {"a": 7.176, "c": 6.371}, "sites": [["Y", "2a", 0, 0, 0], ["Bi", "2c", 0, 0.5, 0.25], ["As", "2b", 0, 0, 0.5], ["As", "2d", 0, 0.5, 0.75], ["O", "8i", 0.1764, 0, 0.676], ["O", "8i", 0.3171, 0, 0.0825]], "relaxed_in": "r²SCAN", "starting_structure": "a calculated one, made by putting other elements into a structure from the Materials Project or the Crystallography Open Database and relaxing it with the learned potential PET-OMat"}, "values": {"refractive_index_at_long_wavelengths": 1.93, "electronic_permittivity": 3.74, "refractive_index_at_589_nm": 1.97, "refractive_index_at_589_nm_by_polarisation": {"across c": 1.95, "along c": 2.02}, "birefringence_at_long_wavelengths": 0.078, "birefringence_at_589_nm": 0.077, "abbe_number": 34, "onset_of_direct_absorption_at_1_per_μm_eV": 4.75, "onset_above_band_gap_eV": 0.01, "onset_of_direct_absorption_at_10_per_μm_eV": 5.1, "direct_absorption_at_589_nm_per_μm": 0, "efficiency_of_an_ideal_solar_cell_0.5_μm_thick_by_direct_absorption_percent": 0.0}, "ground_state": {"method": "r²SCAN", "program": "dft", "energy_above_hull_meV_per_atom": 13, "magnetic_order": "none"}, "notes_on_the_results": {"notes": ["Every transition is moved up by 0.84 eV, which makes the least direct gap 4.74 eV, as in HSE06. That is also its band gap.", "The transition across r²SCAN's least direct gap, at the zone-boundary point k = (0.5, 0.5, 0), is allowed: its Kane energy 2|p|²/m is 2.82 eV, as a mean over polarisations (4.2 across c and 0.00 along c).", "Some polarisation reaches 1 per μm at 4.74 eV, and at 5.45 eV all of them do, a spread of 0.71 eV. By axis, it is first reached at 4.74 eV across c and 5.45 eV along c.", "Up to 12 eV, the mean ε₂, smoothed, has 5 peaks, of which the lowest in energy and the most prominent are 2.1 at 5.7 eV, 3.9 at 7.1 eV, 5.3 at 8.6 eV and 3.6 at 11.7 eV.", "Spin–orbit coupling, which is left out, narrows the least direct gap by 0.58 eV, and may move the onsets by as much.", "The remaining notes are on the crystal's structure and ground state.", "Without spin–orbit coupling, a wide gap in r²SCAN of an oxide of Bi is typically within about 10% of the measured edge of absorption."]}, "run_times": {"this_property": ["HSE06 single point with band energies (12 atoms, 32 k-points, bands at 1 k-point): 23 s on 16 vCPUs (AMD EPYC).", "r²SCAN single point with independent-particle optics, 2 runs (12 atoms, 5×5×5 k-mesh): 15 s (1 k-point for the optics, 27 empty bands) and 81 s (41 empty bands) on 4 vCPUs (AMD EPYC).", "Together these used 13 vCPU-minutes."]}}